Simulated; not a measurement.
{"material": "amorphous SiO₂/largely crystalline HfO₂ with an oxide layer of 75% Ta and 25% Zr", "family": "dipole layers between amorphous silica and largely crystalline hafnia", "design": {"dopant": "Zr", "codopant": "Ta", "share": 75}, "added_cations_1e14_per_cm2": {"Ta": 5.44, "Zr": 1.81}, "method": "Learned potentials made this structure. NEP89 quenched the two films, and PET-MAD relaxed them, and then, with every mass set to 25 u, melted the middle of the stack at 5000 K, held it at 3200 K for 4.5 ps, cooled it to 1400 K in 9 ps and then to 100 K, and relaxed it. r²SCAN at 500 eV (PAW, Γ point, dipole correction) then relaxed it for up to 12 steps, towards 0.12 eV/Å. Atoms tagged 0 stayed where the potentials put them, and those tagged 2 moved as one body. The undoped stacks' and crystalline oxides' values were calculated beforehand in the DFT code, with the same PAW files. A threshold shift is the vacuum step of a blank, which is the same stack with a layer of HfO₂, less this stack's.", "check_against_measurements": "This method missed its check: for six elements, differences between mean shifts were 0.32 V off, where 0.25 was allowed and predicting no change gives 0.44. That supports a large change's direction, and not its size. The other quantities are unchecked. No measured shift was compared for Zr.", "limits": "There is no silicon channel, gate metal or fixed charge, and the layer was put at the interface by hand. The potentials have no explicit long-range electrostatics. PET-MAD's energies favour large dipoles more than r²SCAN's do, so it probably exaggerates differences between layers. The slab's free faces can set its gap. The melt's height is fixed by an assumed volume for each oxide, which the added thickness mostly repeats.", "note": "This is one small glass. Its step scatters from glass to glass by 0.6 to 1.2 V, depending on the layer, so only the mean of many is a prediction. A state's shares are as the DFT code divides it among the atoms, and another division would give other shares.", "zero_of_the_shifts": "The blank only adds HfO₂ to HfO₂, which should shift nothing, yet its vacuum step lies 0.26 ± 0.05 V from that of the stack with no layer, for an unknown cause. So the zero of these shifts is unsure by about that much, and those from the blank were mostly more negative than the measured ones. This layer's mean shift is negative from the blank and positive from the stack with no layer, so the calculation doesn't show which way it moves a threshold.", "threshold_shift_of_all_cells_V": {"mean": -0.092, "standard_error": 0.071, "cells": 126, "mean_from_the_stack_with_no_layer": 0.18}, "r2SCAN": {"vacuum_step_hafnia_less_silica_eV": -1.508, "slab_gap_eV": 3.86, "highest_filled_state_shares": {"O": 0.95, "Si": 0.0, "Hf": 0.05, "Zr": 0.0, "Ta": 0.0}, "lowest_empty_state_shares": {"O": 0.31, "Si": 0.0, "Hf": 0.07, "Zr": 0.02, "Ta": 0.6}, "threshold_shift_V": -0.168, "largest_force_left_eV_per_angstrom": 0.095, "dopants": {"Ta": {"effective_coordination_number": 4.97, "oxygen_bond_angstrom": 1.944, "share_of_its_oxygens_on_Si": 0.15, "share_of_its_oxygens_on_Hf": 0.63}, "Zr": {"effective_coordination_number": 4.49, "oxygen_bond_angstrom": 2.033, "share_of_its_oxygens_on_Si": 0.2, "share_of_its_oxygens_on_Hf": 0.5}}, "Si_O_Si_bridges": 45, "oxygens_on_one_Si": 6, "O_O_bonds": 0}, "structure_from_the_learned_potentials": {"cell_angstrom": [10.5, 10.5, 30.0], "elements": "O O O O Si O O Si Si Si O O Si O O O O Si Si O O O O O Si Si O Si O O O O O Si Si Si O Si Si Si Si O O O O O O Si O O O O O O O O O O Si Si Si O O Si O O Si O O O Si O O O Hf O O Hf O O O Hf O O Hf O Hf Hf O O O O Hf Hf Hf O O O Hf Hf O O O O O O O Hf Hf Hf Hf O O Hf Hf O O O O Hf O O Hf Hf O Hf O Hf O O O Hf O O O O O O Hf O O O O O O O Zr O O O O O O O Ta O Ta O Zr O O O O O Ta Ta Ta O O Ta O", "tags": "010010111110011101101110100110101000000001110010011010100001000001101110212112121222212221121112211222222211111112221111121121121212121222221211111111111111111111111111111", "positions_angstrom": [[6.782, 2.084, 7.632], [9.902, 8.447, 10.63], [2.41, 1.189, 8.43], [6.141, 0.869, 5.393], [1.587, 5.741, 12.007], [6.708, 7.78, 6.661], [4.755, 7.72, 11.641], [10.312, 2.296, 10.985], [10.046, 4.985, 9.879], [6.185, 8.466, 11.907], [5.702, 1.963, 12.59], [4.824, 8.987, 5.514], [7.979, 6.825, 7.079], [7.219, 5.816, 14.97], [5.021, 5.645, 10.214], [0.951, 5.181, 10.645], [10.348, 5.186, 8.314], [2.815, 1.996, 9.847], [8.653, 7.574, 10.04], [9.706, 1.882, 8.035], [1.383, 2.241, 10.558], [6.667, 7.94, 13.378], [8.935, 6.024, 10.436], [5.014, 4.557, 7.83], [5.325, 0.983, 11.335], [10.426, 5.354, 6.699], [1.465, 5.712, 6.247], [0.824, 3.231, 13.637], [1.832, 9.027, 9.707], [2.702, 5.34, 8.525], [9.536, 3.509, 10.247], [10.083, 3.88, 6.143], [10.223, 2.565, 12.594], [9.359, 0.531, 8.869], [7.016, 2.098, 6.02], [4.957, 0.007, 6.121], [5.346, 5.989, 5.571], [6.513, 0.741, 8.49], [1.21, 9.049, 8.153], [5.143, 7.518, 6.181], [9.977, 2.309, 6.488], [7.288, 8.103, 10.758], [6.288, 8.041, 16.442], [1.038, 4.808, 13.23], [9.336, 6.486, 6.204], [7.905, 10.429, 8.508], [3.717, 1.077, 10.935], [2.366, 6.455, 7.398], [0.948, 1.643, 6.154], [5.799, 10.022, 11.845], [6.116, 1.256, 9.959], [7.331, 5.355, 7.268], [1.345, 7.344, 11.974], [8.602, 1.874, 5.68], [3.673, 3.369, 9.691], [1.222, 7.476, 7.943], [6.362, 3.542, 5.619], [3.753, 7.246, 7.044], [2.174, 0.802, 6.834], [4.639, 6.104, 11.725], [5.979, 4.816, 6.549], [10.334, 9.829, 8.428], [5.356, 10.391, 7.718], [4.13, 4.898, 9.146], [1.809, 9.721, 6.805], [3.182, 5.526, 12.022], [6.075, 6.569, 14.092], [3.577, 0.885, 6.013], [9.557, 0.953, 10.434], [5.694, 5.584, 12.827], [0.974, 8.679, 11.073], [8.545, 7.534, 8.399], [7.629, 5.634, 22.781], [9.315, 4.414, 20.626], [2.377, 6.753, 23.078], [2.59, 7.043, 20.543], [2.305, 3.71, 17.274], [9.379, 1.501, 23.079], [9.501, 9.584, 20.404], [7.627, 8.16, 22.589], [5.874, 4.308, 20.733], [4.127, 4.169, 24.177], [4.119, 2.912, 22.594], [5.878, 8.125, 24.54], [2.377, 1.504, 23.079], [5.757, 4.969, 17.177], [5.879, 6.751, 23.072], [4.127, 9.418, 24.175], [2.38, 5.319, 24.607], [0.642, 1.985, 18.956], [0.539, 7.022, 18.944], [0.624, 8.159, 22.591], [7.817, 8.672, 20.651], [2.346, 0.634, 19.203], [3.997, 3.316, 20.574], [5.881, 5.317, 24.601], [0.626, 2.91, 22.596], [5.82, 7.06, 20.945], [5.77, 0.739, 19.074], [5.878, 1.502, 23.077], [9.378, 2.874, 24.549], [2.375, 8.126, 24.547], [5.878, 0.066, 24.604], [2.379, 0.068, 24.605], [4.127, 0.387, 22.785], [7.627, 2.909, 22.593], [3.162, 8.959, 16.431], [9.34, 5.884, 19.182], [7.657, 3.143, 20.476], [0.434, 3.16, 20.538], [4.181, 8.51, 20.357], [4.1, 4.763, 19.028], [4.083, 10.071, 18.942], [0.627, 9.415, 24.176], [7.628, 9.414, 24.174], [9.378, 0.064, 24.606], [4.685, 6.838, 14.891], [2.347, 9.611, 20.673], [4.727, 7.464, 18.631], [7.8, 1.643, 16.787], [9.344, 7.044, 20.928], [7.628, 0.385, 22.787], [2.148, 5.655, 18.909], [5.84, 5.796, 19.336], [9.377, 8.123, 24.543], [0.675, 8.483, 20.356], [2.177, 4.313, 20.563], [7.629, 4.168, 24.174], [5.81, 1.784, 20.872], [9.377, 5.317, 24.603], [3.976, 2.125, 18.927], [0.628, 4.166, 24.18], [2.377, 1.785, 20.945], [5.877, 2.877, 24.545], [7.575, 4.79, 18.844], [0.628, 0.383, 22.786], [0.63, 5.632, 22.787], [2.376, 2.876, 24.551], [9.38, 6.751, 23.074], [4.119, 8.162, 22.591], [9.304, 1.923, 21.029], [4.127, 5.636, 22.786], [7.455, 2.027, 18.824], [0.375, 4.514, 18.602], [9.837, 1.09, 16.711], [6.074, 9.637, 20.414], [4.33, 3.344, 17.133], [4.414, 3.021, 15.189], [8.702, 6.35, 17.108], [7.366, 10.09, 17.944], [9.525, 8.98, 16.505], [0.466, 3.177, 15.219], [2.086, 2.223, 13.456], [7.053, 0.695, 15.117], [5.553, 1.653, 14.493], [1.818, 1.166, 17.037], [7.867, 8.387, 17.249], [9.055, 3.474, 17.067], [2.343, 0.301, 13.502], [1.047, 9.621, 18.483], [2.877, 6.314, 17.157], [5.6, 1.64, 17.112], [4.252, 0.354, 14.224], [7.684, 7.499, 18.992], [0.568, 2.886, 17.144], [4.194, 7.548, 16.642], [7.585, 4.801, 16.549], [1.329, 9.904, 12.063], [7.092, 3.183, 15.6], [0.601, 10.141, 16.657], [1.172, 10.046, 14.882]]}, "structure_after_r2SCAN": {"cell_angstrom": [10.5, 10.5, 30.0], "elements": "O O O O Si O O Si Si Si O O Si O O O O Si Si O O O O O Si Si O Si O O O O O Si Si Si O Si Si Si Si O O O O O O Si O O O O O O O O O O Si Si Si O O Si O O Si O O O Si O O O Hf O O Hf O O O Hf O O Hf O Hf Hf O O O O Hf Hf Hf O O O Hf Hf O O O O O O O Hf Hf Hf Hf O O Hf Hf O O O O Hf O O Hf Hf O Hf O Hf O O O Hf O O O O O O Hf O O O O O O O Zr O O O O O O O Ta O Ta O Zr O O O O O Ta Ta Ta O O Ta O", "tags": "010010111110011101101110100110101000000001110010011010100001000001101110212112121222212221121112211222222211111112221111121121121212121222221211111111111111111111111111111", "positions_angstrom": [[6.782, 2.084, 7.632], [9.89, 8.466, 10.603], [2.41, 1.189, 8.43], [6.141, 0.869, 5.393], [1.564, 5.862, 11.941], [6.708, 7.78, 6.661], [4.721, 7.824, 11.505], [10.27, 2.349, 10.92], [9.983, 5.039, 9.865], [6.141, 8.584, 11.8], [5.607, 2.087, 12.547], [4.824, 8.987, 5.514], [7.979, 6.825, 7.079], [7.114, 6.028, 14.831], [5.047, 5.706, 10.139], [0.882, 5.308, 10.609], [10.348, 5.186, 8.314], [2.784, 2.03, 9.827], [8.628, 7.612, 10.029], [9.706, 1.882, 8.035], [1.34, 2.318, 10.491], [6.608, 8.079, 13.27], [8.856, 6.057, 10.432], [5.014, 4.557, 7.83], [5.276, 1.084, 11.311], [10.426, 5.354, 6.699], [1.465, 5.712, 6.247], [0.774, 3.368, 13.511], [1.848, 9.039, 9.686], [2.702, 5.34, 8.525], [9.483, 3.554, 10.196], [10.083, 3.88, 6.143], [10.177, 2.658, 12.514], [9.359, 0.531, 8.869], [7.016, 2.098, 6.02], [4.957, 0.007, 6.121], [5.346, 5.989, 5.571], [6.513, 0.741, 8.49], [1.21, 9.049, 8.153], [5.143, 7.518, 6.181], [9.977, 2.309, 6.488], [7.266, 8.214, 10.684], [6.051, 8.369, 16.191], [1.016, 4.943, 13.158], [9.336, 6.486, 6.204], [7.905, 10.429, 8.508], [3.654, 1.119, 10.94], [2.366, 6.455, 7.398], [0.948, 1.643, 6.154], [5.747, 10.127, 11.808], [6.07, 1.307, 9.928], [7.331, 5.355, 7.268], [1.349, 7.464, 11.981], [8.602, 1.874, 5.68], [3.677, 3.382, 9.699], [1.222, 7.476, 7.943], [6.362, 3.542, 5.619], [3.753, 7.246, 7.044], [2.174, 0.802, 6.834], [4.611, 6.211, 11.61], [5.979, 4.816, 6.549], [10.334, 9.829, 8.428], [5.356, 10.391, 7.718], [4.13, 4.898, 9.146], [1.809, 9.721, 6.805], [3.152, 5.626, 11.866], [5.961, 6.738, 13.956], [3.577, 0.885, 6.013], [9.539, 0.977, 10.424], [5.643, 5.704, 12.728], [0.951, 8.747, 11.036], [8.545, 7.534, 8.399], [7.354, 6.014, 22.502], [9.059, 4.762, 20.383], [2.102, 7.133, 22.799], [2.317, 7.395, 20.286], [2.096, 4.004, 17.092], [9.104, 1.881, 22.8], [9.259, 9.931, 20.104], [7.352, 8.54, 22.31], [5.631, 4.656, 20.479], [3.852, 4.549, 23.899], [3.844, 3.293, 22.316], [5.602, 8.506, 24.262], [2.102, 1.884, 22.8], [5.521, 5.254, 16.941], [5.604, 7.132, 22.794], [3.851, 9.798, 23.896], [2.105, 5.699, 24.328], [0.396, 2.265, 18.738], [0.293, 7.324, 18.7], [0.349, 8.539, 22.312], [7.571, 9.037, 20.358], [2.113, 0.955, 18.955], [3.754, 3.654, 20.295], [5.605, 5.698, 24.322], [0.35, 3.29, 22.317], [5.52, 7.402, 20.676], [5.505, 1.03, 18.804], [5.603, 1.882, 22.798], [9.103, 3.254, 24.27], [2.1, 8.506, 24.268], [5.602, 0.446, 24.325], [2.103, 0.448, 24.326], [3.852, 0.767, 22.506], [7.352, 3.29, 22.314], [2.914, 9.211, 16.086], [9.097, 6.229, 18.954], [7.389, 3.477, 20.204], [0.176, 3.505, 20.272], [3.914, 8.84, 20.099], [3.85, 5.116, 18.799], [3.819, 10.371, 18.669], [0.352, 9.795, 23.897], [7.353, 9.794, 23.895], [9.103, 0.444, 24.327], [4.534, 7.024, 14.683], [2.091, 9.964, 20.448], [4.458, 7.782, 18.353], [7.648, 1.86, 16.59], [9.065, 7.416, 20.662], [7.353, 0.765, 22.508], [1.897, 5.961, 18.635], [5.591, 6.131, 19.081], [9.102, 8.503, 24.265], [0.438, 8.822, 20.09], [1.917, 4.653, 20.289], [7.354, 4.548, 23.895], [5.553, 2.123, 20.604], [9.101, 5.697, 24.324], [3.784, 2.436, 18.656], [0.353, 4.546, 23.901], [2.143, 2.145, 20.671], [5.601, 3.257, 24.266], [7.338, 5.091, 18.597], [0.353, 0.763, 22.507], [0.354, 6.012, 22.508], [2.101, 3.257, 24.272], [9.104, 7.131, 22.795], [3.844, 8.542, 22.312], [9.026, 2.273, 20.736], [3.852, 6.016, 22.507], [7.12, 2.376, 18.532], [0.124, 4.811, 18.355], [9.654, 1.366, 16.536], [5.801, 9.976, 20.161], [4.103, 3.634, 16.855], [4.202, 3.276, 14.954], [8.474, 6.653, 16.918], [7.172, 10.358, 17.758], [9.31, 9.274, 16.269], [0.313, 3.355, 15.054], [2.058, 2.396, 13.349], [6.979, 0.901, 14.95], [5.387, 1.817, 14.467], [1.628, 1.437, 16.831], [7.646, 8.652, 16.987], [8.877, 3.733, 16.854], [2.277, 0.468, 13.352], [0.858, 9.89, 18.243], [2.627, 6.596, 16.869], [5.317, 1.803, 16.753], [4.143, 0.475, 14.163], [7.389, 7.8, 18.747], [0.358, 3.163, 16.959], [3.952, 7.818, 16.373], [7.382, 5.027, 16.406], [1.254, 10.034, 11.948], [6.855, 3.412, 15.474], [0.396, 10.41, 16.421], [0.935, 10.363, 14.647]]}, "run_times": ["melt and quench of 2 cells with the learned potential PET-MAD, 64 runs (171 atoms): 2,105 to 7,622 s each on 4 vCPUs (AMD EPYC, Intel Xeon).", "r²SCAN relaxation, 127 runs (171 atoms): 131 to 678 s each on 16 vCPUs (AMD EPYC, Intel Xeon).", "HSE06 single point, 4 runs (171 atoms): 549 to 724 s each on 16 vCPUs (AMD EPYC)."]}